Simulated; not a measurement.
{"molecule": "RhH2Cl", "what": "The cross section and rate for the ionisation of chlorodihydridorhodium by electrons, with its polarisability, in the gas", "formula": "H2ClRh", "about": "Each species is calculated as one molecule in vacuum, in its lowest form found. Molecules are chosen to fill series, and some have never been made.", "series": ["The ions of MH2Cl, in the gas", "The ions of RhClX2, in the gas", "The ions of RhH2X, in the gas", "The ions of RhHₙCl, in the gas", "The ions of RhH₃₋ₙClₙ, in the gas"], "method": {"structure": "The lowest form found of the neutral, a singlet, from starts that the learned potential OrbMol-v2 proposed. It was relaxed in ωB97X-D3(BJ), in PySCF.", "cross_section": "The binary-encounter-Bethe (BEB) model of Kim and Rudd (Phys. Rev. A 50, 3954), a formula with no fitted constant, on the binding and kinetic energies of Hartree–Fock orbitals from PySCF 2.15.1. Those are in def2-TZVP. The level with the largest share (80%) of the orbital that ωB97X-D3(BJ)'s ion lacks is moved to ωB97M-V's vertical ionisation energy, as is any that lies above that, and the others keep Hartree–Fock's energies, which are often too deep. The rates depend strongly on those levels, so they're rougher than the peak. It's the total over all the ions that a collision gives, but leaves out excitation followed by autoionisation. Orbitals of like energies are listed together. Atoms beyond Ne have that basis uncontracted, and SBKJC core potentials, after Huo and Kim (Chem. Phys. Lett. 319, 576). Ionisation from those cores is left out.", "on_G₀W₀'s_levels": "The same sum, on ωB97X-D3(BJ)'s orbitals in that basis, with their binding energies from PySCF's G₀W₀ (density-fitted, by analytic continuation), and with no level moved. Each estimates a band of the photoelectron spectrum, without spin–orbit coupling, though beyond about 20 eV a real band often breaks up into satellites. Levels that DFT puts deeper than 40 eV only keep DFT's energies, and are marked so. A level's make-up is Löwdin's, in the free atoms' orbitals.", "dipole_and_polarisability": "ωB97M-V without its VV10 term, in PySCF, with all electrons in x2c-TZVPPall and diffuse functions. The polarisability is the electronic part alone, from the dipole in small static fields."}, "checks_against_measurements": ["On 1 measured peak cross section of a transition metal's compound, BEB on Hartree–Fock's levels is off by 0.30 Å² (2.0%), but that is too few to judge. BEB on G₀W₀'s levels is off by 9.7%.", "The rates, and the cross sections away from the peak, aren't checked.", "On 23 measured first photoelectron bands of transition metals' compounds (mostly closed shells), G₀W₀ is off by a mean of 0.25 eV (2.6%) and at most 0.7 eV, which passes the limit of 5% that was set beforehand. Their deeper levels aren't checked.", "On 16 measured polarisabilities (of hydrides, halides, three metallocenes and OsO4), ωB97M-V is off by a mean of 0.31 Å³ (3.6%), which passes the limit of 6% that was set beforehand, as do its trends. It had no case like this one, so this counts as unchecked."], "doubts": ["Some of these results are doubtful; see the notes after them."], "vertical_ionisation_energy_eV": {"ωB97M-V": 9.56, "PBE0-D3(BJ)": 9.41, "r²SCAN-D4": 9.28, "B2GP-PLYP-D3(BJ)": 9.51, "CCSD(T)": 9.49}, "Hartree–Fock_orbitals_[binding_eV,kinetic_eV,electrons]": [[10.8, 38.1, 4, "moved to the ionisation energy"], [12.7, 45.8, 2], [13.1, 45.4, 2], [13.6, 42.6, 2], [13.9, 54.0, 2], [14.3, 53.1, 2], [14.3, 58.9, 2], [28.0, 15.6, 2], [65.6, 64.9, 6], [103.1, 43.2, 2]], "BEB_cross_section_Å²": {"10 eV": 0.113, "12 eV": 0.657, "15 eV": 1.81, "20 eV": 4.14, "30 eV": 7.03, "50 eV": 9.28, "70 eV": 9.73, "100 eV": 9.48, "200 eV": 7.61, "500 eV": 4.53, "1000 eV": 2.76}, "its_peak": {"eV": 74, "Å²": 9.73}, "BEB_rate_coefficient_for_Maxwellian_electrons_m³_per_s": {"kT = 2 eV": {"value": 3.3e-16, "with_the_methods'_highest_and_lowest_ionisation_energies": [3.3e-16, 3.9e-16]}, "kT = 3 eV": {"value": 2.5e-15, "with_the_methods'_highest_and_lowest_ionisation_energies": [2.5e-15, 2.8e-15]}, "kT = 5 eV": {"value": 1.5e-14, "with_the_methods'_highest_and_lowest_ionisation_energies": [1.5e-14, 1.6e-14]}, "kT = 10 eV": {"value": 7.3e-14, "with_the_methods'_highest_and_lowest_ionisation_energies": [7.3e-14, 7.6e-14]}}, "on_G₀W₀'s_levels": {"G₀W₀_levels_[binding_eV,kinetic_eV,electrons,make-up]": [[9.5, 54.1, 2, "51% Rh 4d, 48% Cl 3p"], [9.6, 52.1, 2, "51% Cl 3p, 47% Rh 4d"], [10.3, 71.3, 2, "97% Rh 4d"], [12.0, 43.5, 2, "50% Rh 4d, 49% Cl 3p"], [12.1, 42.6, 2, "51% Cl 3p, 48% Rh 4d"], [12.6, 24.8, 2, "48% Cl 3p, 29% H 1s"], [13.2, 40.1, 2, "42% Rh 4d, 31% H 1s"], [13.2, 47.6, 2, "60% Rh 4d, 36% H 1s"], [24.0, 15.9, 2, "92% Cl 3s"], [57.2, 65.1, 6, "99% Rh 4p", "DFT's"], [90.6, 43.8, 2, "98% Rh 4s", "DFT's"]], "BEB_cross_section_Å²": {"10 eV": 0.0908, "12 eV": 0.647, "15 eV": 2.3, "20 eV": 4.9, "30 eV": 8.11, "50 eV": 10.5, "70 eV": 10.9, "100 eV": 10.6, "200 eV": 8.48, "500 eV": 5.02, "1000 eV": 3.05}, "its_peak": {"eV": 72, "Å²": 10.9}, "BEB_rate_coefficient_for_Maxwellian_electrons_m³_per_s": {"kT = 2 eV": 3.8e-16, "kT = 3 eV": 2.9e-15, "kT = 5 eV": 1.8e-14, "kT = 10 eV": 8.4e-14}, "agreement": "Its first level, at 9.51 eV, is 1% below ωB97M-V's vertical ionisation energy without its spin–orbit shift. Its peak is 12% above that on Hartree–Fock's levels, and its rate at kT = 3 eV is 17% above theirs."}, "in_ωB97M-V": {"dipole_moment_D": 3.77, "mean_polarisability_Å³": 7.58}, "atoms_in_ωB97X-D3(BJ)_Å": "Rh 0.000 0.000 0.000; H 0.468 -0.749 -1.210; H 1.473 0.098 0.251; Cl -0.225 -1.799 1.204", "notes_on_the_results": {"doubts": ["One start of RhH2Cl rearranged or fell apart, and ended 0.2 eV lower in the search's def2-SVP. The values are for the intact form."]}, "run_times": ["ωB97X-D3(BJ) relaxations of a neutral species, with its vibrations, and its single points in four functionals and with spin–orbit coupling, and its ions at that structure, its Hartree–Fock orbitals and its dipole in small fields, in PySCF (4 atoms): 440 s on 4 vCPUs (AMD EPYC).", "a repeat of a neutral's Hartree–Fock orbitals, in PySCF (4 atoms): 13 s on 16 vCPUs (AMD EPYC).", "ωB97X-D3(BJ) single points of a neutral and its cation, with the neutral's Hartree–Fock orbitals and G0W0 levels, in PySCF (4 atoms): 27 s on 4 vCPUs (AMD EPYC)."]}